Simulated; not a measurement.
{"step": "cyclo[C(CH)CHCHCHCH]* → cyclo[C(C)CHCHCHCH]* + H*", "face": "Ru(0001)", "about": "Part of a network of reactions for the thermal atomic layer deposition of Ru on itself. The slab was cut from the crystal at rev-vdW-DF2's lattice (a = 2.711, c = 4.276 Å), and is 6.4 Å thick, with its lowest 50% of atoms held. In rev-vdW-DF2's tests of this slab with Cl, CO and an adatom, a finer k-mesh than the energies' moved an energy of adsorption by up to 0.01 eV (0.5%), a wider cell (where the site was the same) by 0.01 eV (0.6%), and more held layers by 0.07 eV (3.3%), where the percentages are of those energies' mean size.", "method": "Plane-wave PAW DFT in our DFT code. rev-vdW-DF2 made the structures and vibrations, from starts that learned potentials proposed, and r²SCAN+rVV10, optB88-vdW and RPBE are single points on those structures. optB88-vdW is close kin to rev-vdW-DF2, so their agreement shows little, and RPBE has no dispersion, so it binds large fragments too weakly. A star marks what is adsorbed. Each fragment is alone in its cell on a clean face, where a film that grows is crowded and rough. Energies are electronic, with no zero-point energy unless they say so. The slab is Ru64, with its lowest 32 atoms held, in a cell of 1.02 nm² by 22.5 Å, with a dipole correction. Its k-mesh is 2×2 shifted for structures and 3×3 shifted for energies, which are extrapolated from a Gaussian smearing of 0.2 eV. Each energy had a search for lower electronic states. rev-vdW-DF2's also tested for a magnet, and the other methods have spin only where it found one. Wavenumbers are with the slab held still, so by the reduced mass the stretch of a bond to one of its atoms is too low, by up to about half where that atom is much the lighter. Reactants and products are each at their lowest found, and apart, from runs that aren't among those timed here. Atoms count as bonded within 1.22 times the sum of their covalent radii plus 0.1 Å, and hollows of different stacking aren't told apart.", "search": "The learned potential PET-MAD began 18 scans and 40 guesses with the bonds half made, and refined the lowest, which it also tried at 24 other places. Another learned potential climbed from 32 copies of the lowest tops. DFT tried 2 of the lowest paths, and a lower one may exist. Moves between sites and conformers are taken to be faster than the step. One calculator jumped between all these structures, which is the likely cause of any warning on its trajectory's energy.", "known_errors": ["Against 15 barriers of small molecules on Ru, Rh, Ir and NiAl, derived from measurements (three are those of functionals that match molecular beams, one of them RPBE), the mean absolute error was 0.41 eV (46% of the mean size) in rev-vdW-DF2, 0.50 (55%) in r²SCAN+rVV10, 0.35 (39%) in optB88-vdW and 0.16 (18%) in RPBE. On average rev-vdW-DF2 put the 7 from the gas 0.56 eV (77%) too low, the 5 splittings on the surface 0.29 eV (31%) too low and the 3 recombinations 0.28 eV (22%) too high. In rev-vdW-DF2, 29 differences between them of over 0.2 eV (0.87 on average) were 58% off, and 86% had the right sign. So rev-vdW-DF2 missed our pass mark (0.2 eV and 25%, with differences under 50% off and 85% right in sign). RPBE met it. Trends between faces are barely tested. No measured case had a halogen, a precursor or a large ligand, or was on Mo or a silicide.", "A random 162 steps were searched again on PET-MAD alone, about three times as hard and from another seed. In rev-vdW-DF2 its top was over 0.1 eV lower (about 14% of a typical barrier) in 24, and that much higher in 11. Only 10 of the lower ones were converged saddles that lead to the products, and those were at most 0.5 eV lower.", "As a test of the program alone, VASP made r²SCAN+rVV10 single points on the same structures for 1099 steps of smaller fragments without spin. Its barriers differed from our DFT code's by a mean 0.004 eV (0.6% of their mean size), and by at most 0.03."], "outcome": "The top is a saddle that was converged on DFT's forces, with a negative curvature along its mode. DFT relaxations from its two sides gave the structures before and after it. Those could stop at 0.05 eV/Å, so either may be a shelf and no true minimum.", "top_above_the_reactants_eV": {"rev-vdW-DF2": 0.37, "r²SCAN+rVV10": 0.36, "optB88-vdW": 0.42, "RPBE": 0.4, "range": "0.06 eV, 15% of their mean size (0.06 eV without RPBE)"}, "reaction_energy_eV": {"rev-vdW-DF2": -0.27, "r²SCAN+rVV10": -0.32, "optB88-vdW": -0.22, "RPBE": -0.23, "range": "0.10 eV, 38% of their mean size (0.10 eV without RPBE)", "signs": "agree"}, "rates": {"about": "By transition-state theory, at kT/h over the highest in free energy of the top and the two sides, with no tunnelling, diffusion or count of equivalent paths. Where two fragments meet, a constant is per site, and is to be multiplied by both coverages. The adsorbate's atoms vibrate harmonically on a rigid slab, with imaginary modes and those under 50 cm⁻¹ raised to that, which understates the entropy of what is loosely bound.", "°C": [200, 300, 400], "forward": {"rev-vdW-DF2_zero_point_change_to_the_top_eV": -0.12, "rev-vdW-DF2_prefactor_over_the_top_at_300_°C_per_s": "9.3e+12", "log10_rate_constant_per_s": {"rev-vdW-DF2": [10.2, 10.8, 11.1], "r²SCAN+rVV10": [10.3, 10.8, 11.2], "optB88-vdW": [9.7, 10.3, 10.8], "RPBE": [9.9, 10.5, 10.9], "range": [0.6, 0.5, 0.4], "range_without_RPBE": [0.6, 0.5, 0.4]}}, "backward": {"rev-vdW-DF2_zero_point_change_to_the_top_eV": -0.03, "rev-vdW-DF2_prefactor_over_the_top_at_300_°C_per_s": "1.4e+13", "log10_rate_constant_per_s": {"rev-vdW-DF2": [6.5, 7.7, 8.6], "r²SCAN+rVV10": [6.1, 7.4, 8.3], "optB88-vdW": [6.6, 7.8, 8.6], "RPBE": [6.6, 7.8, 8.6], "range": [0.5, 0.4, 0.3], "range_without_RPBE": [0.5, 0.4, 0.3]}}}, "in_rev-vdW-DF2": {"apart": {"cyclo[C(CH)CHCHCHCH]*": "C to 3 Ru; C to 1 Ru (×5)", "cyclo[C(C)CHCHCHCH]*": "C to 3 Ru; C to 1 Ru (×5)", "H*": "H to 3 Ru"}, "along_the_path": {"before": {"eV_against_the_top_on_the_structures_mesh": -0.37, "parting_C1–H2_Å": 1.13, "bonded": "C to 3 Ru; C to 1 Ru (×5)"}, "top": {"eV_against_the_top_on_the_structures_mesh": 0.0, "parting_C1–H2_Å": 1.6, "bonded": "C to 3 Ru; H to 1 Ru; C to 1 Ru (×4)"}, "after": {"eV_against_the_top_on_the_structures_mesh": -0.64, "parting_C1–H2_Å": 3.2, "bonded": "C to 3 Ru; H to 3 Ru; C to 1 Ru (×5)"}}, "at_the_top": {"bonds_to_the_slab_Å": {"C1–Ru(s)": [2.02, 2.03, 2.1], "H2–Ru(s)": [1.69], "C3–Ru(s)": [2.19], "C4–Ru(s)": [2.27], "C6–Ru(s)": [2.25], "C10–Ru(s)": [2.2]}, "own_bonds_Å": {"C1–C3": 1.45, "C3–C4": 1.45, "C4–C6": 1.47, "C6–C8": 1.44, "C3–C10": 1.49, "C8–C10": 1.44}, "bader_charge_e": -0.76, "bader_charges_e": {"C1": -0.45, "C3": -0.05, "C4": -0.13, "C6": -0.12, "C8": -0.1, "C10": -0.13}, "work_function_eV": {"clean": 5.3, "with_it": 4.53}, "d_band_centre_of_the_bonded_atoms_when_clean_eV": -1.46, "largest_move_of_a_slab_atom_Å": 0.14, "wavenumbers_cm-1": "829i 72 179 233 241 333 367 420 490 557 575 630 704 720 732 772 794 858 881 957 980 1026 1141 1186 1238 1284 1317 1335 1767 3074 3079 3090 3103", "structure_Å": "C1 0.00 0.00 1.30; H2 1.22 -0.91 1.81; C3 -1.24 -0.11 2.05; C4 -2.02 -1.34 2.15; H5 -1.63 -2.30 2.47; C6 -3.44 -0.97 2.24; H7 -4.18 -1.59 2.75; C8 -3.51 0.47 2.26; H9 -4.38 1.03 2.61; C10 -2.19 1.03 2.15; H11 -1.90 1.98 2.61; Ru(s) -1.38 -0.92 0.01; Ru(s) 1.40 -0.90 0.13; Ru(s) 0.06 1.57 0.04; Ru(s) -4.04 -0.90 0.08; Ru(s) -2.68 1.47 0.05"}}, "run_times": ["a search for a fragment's poses with the learned potential PET-MAD (75 atoms): 685 s on 16 vCPUs (Intel Xeon).", "a search for a step's saddles with the learned potential PET-MAD (75 atoms): 572 s on 16 vCPUs (AMD EPYC).", "rev-vdW-DF2 search for a saddle and its ends in our DFT code, with the learned potential PET-MAD choosing the steps (75 atoms): 428 s on 16 vCPUs (AMD EPYC).", "rev-vdW-DF2 relaxation of a slab in our DFT code (64 atoms): 29 s on 16 vCPUs (AMD EPYC).", "rev-vdW-DF2 single point on a slab in our DFT code, with a search for lower electronic states, 3 runs (64 to 75 atoms): 16 to 310 s each on 16 vCPUs (AMD EPYC).", "r²SCAN+rVV10 single point on a slab in our DFT code, with a search for lower electronic states, 2 runs (64 to 75 atoms): 130 to 644 s each on 16 vCPUs (AMD EPYC, Intel Xeon).", "optB88-vdW single point on a slab in our DFT code, with a search for lower electronic states, 2 runs (64 to 75 atoms): 32 to 260 s each on 16 vCPUs (AMD EPYC, Intel Xeon).", "RPBE single point on a slab in our DFT code, with a search for lower electronic states, 2 runs (64 to 75 atoms): 24 to 203 s each on 16 vCPUs (AMD EPYC, Intel Xeon).", "searches for saddles and their ends with a learned potential, and not DFT (75 atoms): 14 s on one shared H100.", "rev-vdW-DF2 force constants of an adsorbate by finite differences in our DFT code, 2 runs (75 atoms): 382 to 569 s each on 16 vCPUs (AMD EPYC, Intel Xeon)."]}